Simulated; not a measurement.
{"formula": "ZrPtCuAl", "space_group": "F-43m", "property": "band gap", "method": {"name": "HSE06, without phonons or spin–orbit coupling", "program": "dft", "known_error": "In our tests HSE06 closed several narrow gaps, of up to 0.3 eV, and an optical one of 0.75 eV. A zero can also be false where the real crystal has a lower symmetry."}, "values": {"band_gap_eV": 0.0, "band_gap_with_spin_orbit_eV": null}, "structure": {"cell": {"a": 6.336}, "sites": [["Zr", "4a", 0, 0, 0], ["Pt", "4c", 0.25, 0.25, 0.25], ["Cu", "4d", 0.75, 0.75, 0.75], ["Al", "4b", 0.5, 0.5, 0.5]], "relaxed_in": "r²SCAN", "starting_structure": "a calculated one from the Open Quantum Materials Database"}, "ground_state": {"method": "r²SCAN", "program": "dft", "energy_above_hull_meV_per_atom": 53, "band_gap_eV": 0.0, "band_gap_with_spin_orbit_eV": 0.0, "magnetic_order": "none"}, "notes_on_the_results": {"notes": ["HSE06 with spin–orbit coupling wasn't run, since so plain a metal would have no gap with it either."]}, "run_times": {"this_property": ["HSE06 single point with band energies (4 atoms, 6×6×6 k-mesh, bands at 2 k-points): 9 s on 16 vCPUs (AMD EPYC)."]}}